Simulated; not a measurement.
{"formula": "MnCrS4", "space_group": "C2/m", "property": "electric field gradients and quadrupole couplings", "method": {"name": "r²SCAN+rVV10", "program": "dft", "known_error": "In our tests on 74 crystals, none a known magnet or with a U, 83 quadrupole couplings lay typically 10% from the measured ones, but small ones can be far off, and in four salts with nearly degenerate d orbitals Fe's Mössbauer splittings were mostly 1.6 to 3 times too large."}, "notes": ["The gradients are for atoms at rest. Vzz is the tensor's principal value of largest size. A coupling is the size of eQVzz/h, for the isotope's tabulated quadrupole moment Q (Stone, IAEA, INDC(NDS)-0833, 2021). A site's number counts its element's sites in the structure's order.", "The gradients are those of the magnetic state, whose order, uneven filling of the orbitals or slight distortion can give a site a gradient or an asymmetry that the structure's symmetry forbids. Where it makes a site's atoms differ, the largest is given. An NQR line leaves out the hyperfine field of that order, which would split it.", "The remaining notes are on the crystal's structure and ground state.", "Without a U, r²SCAN+rVV10 can turn an insulating sulfide or selenide with moments into a metal, as r²SCAN did GaV₄S₈ in our tests, though most such metals had no gap in HSE06 either.", "r²SCAN+rVV10 can give a metal moments that are too large, or that the real one lacks, and can choose the wrong order."], "caution": "Some of these results are doubtful; see the notes after them.", "values": {"sites": {"Mn": {"Vzz_1e21_V_per_m2": 0.21, "asymmetry": 0.39, "Vzz_axis": "along a", "isotope": "55Mn", "quadrupole_coupling_size_MHz": 1.65, "highest_NQR_line_MHz": 0.482}, "Cr": {"Vzz_1e21_V_per_m2": -0.23, "asymmetry": 0.97, "isotope": "53Cr", "quadrupole_coupling_size_MHz": 0.852, "highest_NQR_line_MHz": 0.488}, "S1": {"Vzz_1e21_V_per_m2": 4.29, "asymmetry": 0.28, "isotope": "33S", "quadrupole_coupling_size_MHz": 7.2, "highest_NQR_line_MHz": 3.65}, "S2": {"Vzz_1e21_V_per_m2": -4.09, "asymmetry": 0.02, "isotope": "33S", "quadrupole_coupling_size_MHz": 6.86, "highest_NQR_line_MHz": 3.43}}}, "structure": {"cell": {"a": 12.137, "b": 3.373, "c": 5.846, "beta": 118.65}, "sites": [["Mn", "2a", 0, 0, 0], ["Cr", "2d", 0, 0.5, 0.5], ["S", "4i", 0.1234, 0, 0.4532], ["S", "4i", 0.3772, 0, 0.0409]], "relaxed_in": "r²SCAN+rVV10", "starting_structure": "a calculated one from the Alexandria database"}, "ground_state": {"method": "r²SCAN+rVV10", "program": "dft", "energy_above_hull_meV_per_atom": 58, "magnetic_order": "ferromagnetic"}, "notes_on_the_results": {"notes": ["By Löwdin's projections, Mn's d orbitals hold 5.42 electrons, and dxy + dx²−y² − (dxz + dyz)/2 − dz² is +0.02, with z along the axis of Vzz. These counts move charge from anions to cations, so they compare only between sites with like neighbours, and to about 0.03 electron. A positive imbalance makes Vzz more positive, but uneven p orbitals, which aren't counted, often outweigh it.", "At Cr, S1 and S2, a coarser mesh of k-points may change the gradient by up to a quarter, or by 0.04 × 10²¹ V/m² where it is small.", "Where the asymmetry is near 1, Vzz's sign and axis say little."]}, "run_times": {"this_property": ["r²SCAN+rVV10 single point with electric field gradients, 2 runs (6 atoms, spin-polarised): 46 s (1,728 k-points) and 96 s (3,888 k-points) on 16 vCPUs (AMD EPYC).", "r²SCAN+rVV10 single point (6 atoms, 960 k-points, spin-polarised): 34 s on 16 vCPUs (AMD EPYC).", "Together these used 47 vCPU-minutes."]}}